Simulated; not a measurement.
{"formula": "BaLaScO4", "space_group": "I4mm", "property": "Pockels effect", "method": {"name": "r²SCAN perturbation theory for χ⁽²⁾, the Raman tensors, the Born charges and the vibrations at Γ, in a clamped cell at 0 K and at low optical frequency", "program": "The DFT code, with our own scripts for combining those by Veithen, Gonze and Ghosez's formula", "known_error": "In our tests of χ⁽²⁾, from which the electrons' part follows, on 17 crystals with gaps over 1.5 eV in r²SCAN, a main entry was typically 15% from the one measured with infrared light and at worst 3 times it, in NaNO₂, and small entries were far rougher."}, "notes": ["The electrons' response keeps r²SCAN's own gap, which is about 3.5 eV on its k-mesh, though a mesh can miss the band edges. The electrons' part of r doesn't rest on the vibrations, and is given for its own best directions.", "The remaining notes are on the crystal's structure and ground state.", "The gap in r²SCAN is typically 20 to 30% too narrow, by our tests."], "structure": {"cell": {"a": 4.08, "c": 12.904}, "sites": [["Ba", "2a", 0, 0, 0], ["La", "2a", 0, 0, 0.2857], ["Sc", "2a", 0, 0, 0.6454], ["O", "2a", 0, 0, 0.4697], ["O", "2a", 0, 0, 0.8097], ["O", "4b", 0, 0.5, 0.1585]], "relaxed_in": "r²SCAN", "starting_structure": "a calculated one from the Alexandria database"}, "values": {"largest_r_pm_per_V": null, "largest_n3r_pm_per_V": null, "largest_n3r_over_the_permittivity_along_the_field_pm_per_V": null, "largest_electrons_part_pm_per_V": 0.64, "refractive_indices_for_light_polarised": {"across c": 2.092, "along c": 2.15}}, "ground_state": {"method": "r²SCAN", "program": "dft", "energy_above_hull_meV_per_atom": 47, "magnetic_order": "none"}, "notes_on_the_results": {"notes": ["No r is given. A vibration at Γ is imaginary, at 67i cm⁻¹, so in r²SCAN the crystal would distort, unless zero-point motion or heat holds it. The ions' response is given only at a minimum. That vibration's kinetic energy is 56% O and 38% La. Moving the atoms along the vibration at 67i cm⁻¹ would lower the space group to Cm, or further, depending on how its components are combined."]}, "run_times": {"this_property": ["r²SCAN DFPT Raman tensors and χ⁽²⁾ with their ground state (7 atoms, 4×4×4 k-mesh, 6×6×6 k-mesh for the density and further k-points of its own for the field's response): 47 s on 16 vCPUs (Intel Xeon).", "r²SCAN DFPT Γ-point phonons, permittivity and Born charges with their ground state (7 atoms, 100 k-points, further k-points of its own for the field's response): 51 s on 4 vCPUs (Intel Xeon).", "Together these used 16 vCPU-minutes."]}}